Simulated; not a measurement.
{"formula": "YCoO3", "space_group": "Pnma", "property": "point defect", "of": {"defect": "interstitial O"}, "method": {"name": "r²SCAN supercell at one k-point, searched from several starting structures in PBEsol, corrected for its size, and set against HSE06's band edges", "program": "VASP 6.6.1, with our DFT code for the band edges and the permittivity, and pydefect 0.10.1 for the correction"}, "notes": ["Charges from 0 to −2 were calculated, in a supercell of 80 atoms whose images lie 10.3 Å apart. There, at one mean-value k-point, away from Γ, VASP relaxed eight defect structures with PBEsol, and then, with r²SCAN, the best at each charge that the defect held. A relaxation stops, often at its first step in the second functional, once it is predicted to gain under 4 meV more in the first or 8 meV in the second, and that gain is counted. One that runs out of steps may have up to 50 meV left. The size correction (after Kumagai and Oba) uses a static permittivity of 16.7 to 17.5 by axis.", "The remaining notes are on the crystal's structure and ground state.", "A real form can lie above another if it is made at high pressure or temperature. DFT can also misrank two forms, as r²SCAN puts rutile above anatase, and hcp Co above bcc."], "caution": "The crystal's structure or ground state is in some doubt; see the notes after the results.", "structure": {"cell": {"a": 5.413, "b": 7.358, "c": 5.131}, "sites": [["Y", "4c", 0.0697, 0.25, 0.4816], ["Co", "4a", 0, 0, 0], ["O", "4c", 0.4739, 0.25, 0.5968], ["O", "8d", 0.2, 0.5488, 0.6945]], "relaxed_in": "r²SCAN", "starting_structure": "a calculated one from the Materials Project"}, "values": {"host_band_gap_eV": 3.17, "stable_charges": [0], "further_charges_may_be_stable": true, "transition_levels": [], "formation_energy_with_fermi_level_at_valence_band_top_eV": {"0": 3.53}, "formation_energy_with_fermi_level_in_mid_gap_eV": 3.53, "growth_for_these_energies": {"chemical_potentials_from_elements_at_0_K_eV": {"O": -1.09}, "in_equilibrium_with": ["solid Y₂O₃ from the Materials Project", "solid Co₃O₄ from the Materials Project"]}}, "ground_state": {"method": "r²SCAN", "program": "our DFT code", "energy_above_hull_meV_per_atom": 14, "magnetic_order": "none"}, "notes_on_the_results": {"notes": ["Aligned by the mean electrostatic potential, HSE06's valence-band top lies 1.65 eV below r²SCAN's, and its conduction-band bottom 0.54 eV above r²SCAN's, whose gap is 0.98 eV with the supercell's settings. Unless it is said below, a deep level stays put while those edges move, so its depth changes by that edge's shift.", "The defect is neutral at every Fermi level, with no level in the gap.", "At a charge of 0, it has 1 O at 1.42 Å, and one O atom has moved 0.8 Å away from it.", "By these energies the crystal can't form from O₂ at 1000 K and 1 bar (−1.10 eV for O), so the growth that needs the least of that gas is taken, whether or not it is the best. From its element at 0 K, whatever else that would form, it costs 1.09 eV less.", "No run was made at a positive charge, since the search stops where PBEsol shows no level of the defect's own for more holes, so such a state isn't ruled out.", "Only its likeliest places were calculated, so a lower one may have been missed. Only the nearest neighbours are listed, so longer bonds may be left out. The host's Co may turn high-spin beside a defect, which wasn't sought, so lower states may have been missed. HSE06 may make the gap of a non-magnetic compound of Co far too wide, as it does pyrite's by over 1 eV, so levels may lie nearer one edge or both than is given. The edges' error also passes into the formation energies of charged states, and of those with a shallow or localised carrier.", "The remaining notes are on the crystal's structure and ground state.", "The crystal lies 14 meV per atom above another structure of this formula, one from our own calculations in space group P2_1/m.", "At its size, the gap in r²SCAN is typically 20 to 40% too narrow, by our tests, and can be under half the real one."], "on_the_method": {"known_error": "This sort of defect wasn't checked systematically, but donors' levels deeper than 0.1 eV were 0.4 eV from measured ones on average, and anion vacancies' 0.6 eV; formation energies were 0.5 eV off for Schottky and Frenkel pairs, nearly all in halides, and a like calculation of neutral oxygen vacancies was 0.8 eV off."}}, "run_times": {"this_property": ["Our DFT code, r²SCAN single point, 2 runs (20 atoms): 9 s (54 k-points) and 15 s (200 k-points) on 4 vCPUs (AMD EPYC).", "Our DFT code, HSE06 single point with band energies (20 atoms, 90 k-points, bands at 4 k-points): 3.4 min on 16 vCPUs (AMD EPYC).", "Our DFT code, r²SCAN single point with band energies (20 atoms, 96 k-points, bands at 4 k-points): 21 s on 4 vCPUs (AMD EPYC).", "Our DFT code, r²SCAN DFPT Γ-point phonons, permittivity and Born charges with their ground state (20 atoms, 120 k-points, further k-points of its own for the field's response): 3.2 min on 16 vCPUs (AMD EPYC).", "pydefect, finite-size charge corrections, 3 runs: 3 to 4 s each on 4 vCPUs, summing to 11 s.", "Its runs, timed or not, include those on the perfect crystal, and any on an element, but not those behind its hull of competing phases."]}}